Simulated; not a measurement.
{"formula": "Ti2CrPtN", "space_group": "P4/mmm", "property": "magnetocrystalline anisotropy and orbital moments", "method": {"name": "r²SCAN with spin–orbit coupling, in the projected form, by second variation, summed by tetrahedra", "program": "dft", "known_error": "On 20 ferromagnetic metals in our tests, given their measured structures and orders, it had the measured easy direction for 16 and the anisotropy constant within a factor of two for 10, but another order can reverse its sign. r²SCAN has no unique form for spins that can tilt. On 60 random magnets with small cells, in the DFT code but with smearing, older PAW data and coarser k-meshes, the spin–orbit part in its multicollinear form, which we trust less, differed from the projected form's by a median of 21%, and had the other sign for 6. In the projected form, second variation came within 10% of self-consistent runs for 56 of the 58 of those that had both."}, "notes": ["With so heavy an element, second variation can be a third off a self-consistent result.", "The anisotropy is for 0 K, and includes the dipolar energy. We haven't tested the orbital moments against measurements.", "The remaining notes are on the crystal's structure and ground state.", "r²SCAN can give a metal moments that are too large, or that the real one lacks, and can choose the wrong order.", "r²SCAN puts the magnetic metals Cr, Fe and Co too low in energy beside many of their compounds, so this crystal's energy above the hull may be too high."], "caution": "The crystal's structure or ground state is in some doubt; see the notes after the results.", "structure": {"cell": {"a": 4.088, "c": 3.918}, "sites": [["Ti", "2e", 0, 0.5, 0.5], ["Cr", "1a", 0, 0, 0], ["Pt", "1c", 0.5, 0.5, 0], ["N", "1b", 0, 0, 0.5]], "relaxed_in": "r²SCAN", "starting_structure": "a calculated one from the Alexandria database"}, "values": {"anisotropy_constant_MJ_per_m3": 0.37, "anisotropy_energy_meV_per_magnetic_atom": 0.15, "easy_axis": "b", "hard_axis": "a", "direction_is_clear_of_the_k_point_error": true, "orbital_moments_μB": {"spins along b": {"Cr": -0.016}, "spins along c": {"Cr": 0.023}}}, "ground_state": {"method": "r²SCAN", "program": "dft", "energy_above_hull_meV_per_atom": 61, "magnetic_order": "antiferromagnetic"}, "notes_on_the_results": {"notes": ["In the calculated order, spins are opposed in all of the Cr–Cr pairs at 3.92 Å and in half at 4.09 Å. The real crystal's pattern can be another.", "Spin–orbit coupling is added to the collinear state by second variation. In r²SCAN the spin moments within atomic spheres are Cr ±2.30 μB.", "The easiest direction is b. Spins along c cost 0.153 meV per magnetic atom more, and along a, the hardest, 0.396. The barrier between the first two is K = 0.374 MJ/m³, to within about 0.093 from the k-points and how they are summed. The order has less symmetry than the crystal, and this is for the domain whose spins are reversed by the shortest step along b and kept by that along a.", "In meV per magnetic atom, the energy along c less that along b is made of +0.233 from spin–orbit coupling in second variation with smearing, −0.076 from removing the smearing and −0.005 from the dipolar fields between the atoms (without a sample's shape). Half the change in each element's spin–orbit energy is Ti +0.036, Cr −0.019, Pt +0.206, N +0.004. That splits what two elements cause together equally between them, and would add up to the first part if second order were exact.", "Orbital moments are means over a site's atoms, projected on orthogonalised (Löwdin) atomic orbitals, in second variation, and positive where parallel to the atom's spin.", "The dipolar part is summed over the spin density of the run without spin–orbit coupling. It leaves out each atom's field on itself, taking an atom to be all the points that lie nearest to it. With touching spheres as the atoms, it would be +0.013 meV per magnetic atom, in place of −0.005.", "In its projected form, r²SCAN sees the spin density only along the direction that is being tested, so a tilt of the spins away from that direction has no exchange field.", "The finest k-mesh has 11,907 points. The directions' energies are summed on it by tetrahedra, which have no smearing but converge more slowly with the k-mesh. The density, the spin and orbital moments and the elements' shares have a Gaussian smearing of 0.1 eV. The PAW data and the cutoff, of 627 eV, are the defaults of the DFT code.", "The remaining notes are on the crystal's structure and ground state.", "In its magnetic order, a distortion strains the crystal by up to 0.4%, which is averaged out in the structure that is given."]}, "run_times": {"this_property": ["r²SCAN single point (10 atoms, 441 k-points, spin-polarised): 69 s on 4 vCPUs (Intel Xeon).", "NumPy and SciPy, dipolar sum over the spin density: 8 s on 4 vCPUs (Intel Xeon).", "r²SCAN single point with force-theorem magnetic anisotropy, continued from the converged state, 2 runs (10 atoms, 441 k-points, spin-polarised): 9.0 min (3,528-point k-mesh for the non-self-consistent bands) and 23 min (11,907-point k-mesh for the non-self-consistent bands) on 4 vCPUs (Intel Xeon).", "Together these used 2.2 vCPU-hours."]}}